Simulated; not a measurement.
{"formula": "Sc6PtAs2", "space_group": "P-62m", "property": "magnetic ordering temperature, exchange couplings and magnons", "method": {"name": "r²SCAN linear response, with a classical Monte Carlo", "program": "The DFT code and UppASD 6.0.2"}, "notes": ["The spins are turned slightly, with all the electrons free to relax, and the energy is mapped on E = −Σ J e·e over pairs of unit vectors, so a positive J favours parallel spins.", "The Curie–Weiss temperature is much rougher than an ordering temperature, and can have the wrong sign where couplings compete.", "A coupling's neighbours are the number of such pairs that an atom of its first site has, on average.", "An element's sites are numbered as they come in the structure.", "The values leave out spin–orbit coupling.", "The remaining notes are on the crystal's structure and ground state.", "r²SCAN can give a metal moments that are too large, or that the real one lacks, and can choose the wrong order."], "caution": "Some of these results are doubtful; see the notes after them.", "structure": {"cell": {"a": 7.404, "c": 3.874}, "sites": [["Sc", "3f", 0.409, 0, 0], ["Sc", "3g", 0.7472, 0, 0.5], ["Pt", "1a", 0, 0, 0], ["As", "2d", "1/3", "2/3", 0.5]], "relaxed_in": "r²SCAN", "starting_structure": "a calculated one from the Alexandria database"}, "values": {"curie_temperature_K": 448, "mean_field_temperature_K": 642, "curie_weiss_temperature_K": 626, "model_keeps_the_order": true, "magnon_bandwidth_meV": 766, "spin_wave_stiffness_meV_Å2": 499, "exchange_stiffness_pJ_per_m": 5.0, "mean_spins_with_what_they_induce_μB": {"Sc1": 0.9, "Sc2": 0.64}, "chief_couplings": [{"pair": "Sc1–Sc2", "distance_Å": 3.17, "neighbours": 2, "J_meV": 26.2}, {"pair": "Sc1–Sc2", "distance_Å": 3.28, "neighbours": 4, "J_meV": 21.8}, {"pair": "Sc1–Sc2", "distance_Å": 5.41, "neighbours": 4, "J_meV": 3.0}, {"pair": "Sc1–Sc2", "distance_Å": 7.6, "neighbours": 2, "J_meV": -3.1}, {"pair": "Sc2–Sc2", "distance_Å": 3.24, "neighbours": 2, "J_meV": 1.8}, {"pair": "Sc2–Sc2", "distance_Å": 3.87, "neighbours": 2, "J_meV": -4.5}, {"pair": "Sc2–Sc2", "distance_Å": 5.05, "neighbours": 4, "J_meV": 7.3}, {"pair": "Sc1–Sc1", "distance_Å": 3.88, "neighbours": 2, "J_meV": 10.6}, {"pair": "Sc1–Sc1", "distance_Å": 3.88, "neighbours": 4, "J_meV": 7.4}, {"pair": "Sc1–Sc1", "distance_Å": 5.24, "neighbours": 2, "J_meV": -10.6}]}, "ground_state": {"method": "r²SCAN", "program": "dft", "energy_above_hull_meV_per_atom": 31, "magnetic_order": "ferromagnetic"}, "notes_on_the_results": {"notes": ["In this calculation it is a metal. The moments on Pt (0.18 μB) and As (0.15 μB) count as induced, and not as spins. Induced moments are by Hirshfeld's partitioning.", "All of one atom's couplings add up to: Sc1 +179, Sc2 +152 meV. The model fades them out between 12 and 24 Å, and each sum is of the faded ones, though the chief couplings are given whole.", "In the model this order is stable against every small turn, so no spiral, canting or other order lies lower.", "Moments this small change their size as they turn, which the model leaves out, so the temperatures may be wrong by a factor of two or more.", "The magnons are from linear spin-wave theory without anisotropy. Their stiffness is the geometric mean of three principal values that run from 420 to 550 meV Å². The higher magnons would be broadened by the electrons' spin flips. The model holds these small moments at a fixed size, so its magnons may be far off.", "The response is on a k-mesh of 637 points, with a smearing of 0.1 eV.", "A metal's distant couplings converge slowly. In our test on 142 metals of up to 16 atoms, by the force theorem, a k-mesh 1.5 times as fine, with the couplings faded out by 36 Å, changed the mean-field temperature by a median 1%. It changed those stiffnesses and magnon speeds that we would give as values by a median 3%, and one in ten by over 14%, and it reversed the order's stability against small turns in 9 of the metals."]}, "run_times": {"this_property": ["r²SCAN single point (9 atoms, 112 k-points, spin-polarised, light settings): 16 s on 4 vCPUs (AMD EPYC).", "r²SCAN single point with exchange couplings (9 atoms, 637 k-points, spin-polarised): 6.6 min on 16 vCPUs (Intel Xeon).", "UppASD, classical Heisenberg Monte Carlo temperature scan with the model's ground state and spin waves (6 spins and 5,622 couplings per cell, supercells of some thousands of spins): 5.7 min on 4 vCPUs (AMD EPYC).", "Together these used 2.2 vCPU-hours."]}}